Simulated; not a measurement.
{"film": "amorphous Ga–Zn oxide (Ga:Zn = 1:1)", "defect": "two H in an oxygen vacancy", "method": "Plane-wave PAW DFT in VASP 6.6.1, with the potentials In_d, Ga_d_GW, Zn, O and H, at 450 eV, in a periodic amorphous cell of about 72 metal atoms, made self-consistent at the one k-point (¼, ¼, ¼). Each run begins with a rough one in PBEsol, which in a charged cell gives a BRMIX warning, as it starts from neutral atoms. Every run is a single point at a structure that r²SCAN relaxed in our DFT code, in a cell that a learned potential had quenched. A defect's structure is a minimum from a search about one site. It needn't be the lowest there, nor its charge the stable one. The cell has one defect for about 100 O, and a uniform background cancels any charge. Its O are matched to the perfect film's by the least movement, which also names any vacant site, and a distance from the defect is from the nearest of that site and its H. r²SCAN and LAK are meta-GGAs, and HSE06 is a screened hybrid. A shift is a core electron's binding energy, as XPS sees it, less its element's mean in the perfect cell. An initial-state shift has no hole, and is that of the depth of r²SCAN's 1s level, for the metals too. A shift with the hole comes from the cost in total energy of taking an electron from one atom's O 1s, In 3d, Ga 2p or Zn 2p shell and out of the cell, while the valence electrons relax, without spin, and the atoms and the other core electrons are held. That cost less the 1s level's depth is set against its mean over eight O, or two atoms of that metal, drawn at random from the perfect cell, and the difference is added to the initial-state shift. A defect's cell is aligned with the perfect one on the levels of the half of the atoms that lie furthest from the defect. The atoms described are any hydroxyl's O, the nearest metal to any H on metal and, where electrons are trapped, the nearby metal or pair of metals whose spheres gain most s electrons in r²SCAN. Beside an H, those must also match the metals that hold the electrons in our DFT code. If that leaves no O or no metal, the most changed one is added, which is that within 4 Å whose 1s level the defect moves most, up or down. In, Ga and Zn count as bonded to O within 2.65, 2.35 and 2.5 Å, and to H within 2.45, 2.2 and 2.25, and H to O within 1.3.", "film's_making": "The film is modelled by 8 cubic, periodic and stoichiometric cells of 162 atoms, with no surface and no hydrogen of their own. A learned potential cooled each from a melt, at 10 K/ps from 1,900 to 700 K, at no pressure. r²SCAN relaxed the cells to zero pressure, though a cube keeps a shear stress of about 1 GPa, and aged them: it put a vacancy (neutral, and +2) or a proton at each O, or a hydride beside each metal atom, relaxed, undid that and relaxed again, and kept any form that was over 0.04 eV lower with no O–O or metal–metal bond. A wider search can still find lower ones. A sputtered or ALD film isn't made so, and its structure may differ.", "known_errors": "An initial-state shift can have the wrong sign beside a defect: in our first 450 or so defects, r²SCAN's hole added 0.4 to 1.0 eV at a hydroxyl, and took 0.3 to 1.0 eV from a metal with trapped electrons, 0.2 ± 0.1 from a hydride's metal and 0.1 ± 0.2 from an O beside a vacancy. Beside a charged defect that was alone, with no free carriers, the shifts would be roughly 0.2 eV higher for each positive charge and lower for each negative one, which can be 100% of them, and that isn't added. The few drawn atoms leave the zero of the shifts with a hole unsure by about 0.04 eV, or 8% of a shift of 0.5 eV. In five defects' cells, a cutoff of 600 eV or four k-points moved r²SCAN's shifts by at most 0.01 eV, or 2% of their mean size. Between gases, such shifts were within about 5% of those of PySCF with all electrons, though each metal had only two or three gases. No larger cell was tried, and no second code has repeated a film.", "lab_check": "Against hydroxyls' measured O 1s shifts in eight crystalline hydroxides and oxyhydroxides, r²SCAN's were 14% (0.16 eV) off on average, mostly too small, which passes our bar of 25%. LAK's and HSE06's were 12% off. In amorphous InGaZnO₄, ZnGa₂O₄ and ZnAl₂O₄, seven separations of O 1s from a metal's line, less the same in that metal's own oxide, were 92% (0.23 eV) off in r²SCAN, which misses that bar, though the sources themselves scatter by 0.1 to 0.3 eV. The shifts of metal–metal bonds in GaSe and InSe had the right sign and were 33% too small, but are too few for a test. No shift at a vacancy or a hydride was checked.", "series": "XPS shifts: pairs of H in oxygen vacancies in amorphous Ga–Zn oxide (Ga:Zn = 1:1)", "cell": {"name": "cell 8, site 152", "atoms_with_no_defect": "Ga36 Zn36 O90", "side_Å": 12.65, "film's_density_g/cm³": 5.17}, "charge": "+2", "hydrogen_is": "one H on metal and a hydroxyl", "metals_about_the_vacant_site_in_the_perfect_film": "Ga2Zn", "atoms_within_4_Å_of_the_defect_or_described_below,_by_their_numbers_in_this_cell,_xyz_in_Å": "the vacant site: 0.16 0.16 -1.08; H 161: 0.00 0.00 0.00; H 162: 2.09 -0.65 -1.74; O 125: 1.63 -1.13 -2.46; Ga 28: -1.16 0.82 -0.72; Zn 66: 1.27 0.71 1.01; O 103: -0.73 1.23 -2.50; O 148: 2.64 0.84 -0.33; Ga 19: 0.65 0.19 -3.50; Zn 55: 2.95 -2.42 -3.39; O 82: 2.00 1.52 -3.39; O 80: 1.76 -2.50 0.28; O 115: -1.47 2.35 0.23; O 77: 1.19 -0.54 2.51; Zn 52: 2.44 2.22 -1.67; O 119: -2.74 -0.01 -1.00; Ga 17: 0.92 -3.30 -1.15; O 84: 2.60 -3.78 -1.87; O 99: 1.01 2.61 1.60; Zn 63: -2.23 0.06 -3.30; Ga 15: 4.37 0.63 0.25; O 94: -0.72 -0.89 -4.11; O 124: -0.64 -2.95 -1.98; O 126: 0.80 3.43 -1.40; Ga 35: 1.23 -2.37 2.03; O 154: 3.41 -1.08 -4.82; Zn 43: 3.54 -3.25 -0.01; Ga 12: 0.02 3.44 0.32; O 141: 5.38 0.37 -1.35; Ga 13: 3.03 0.81 -4.77; O 108: 5.01 -2.29 -3.00; O 139: -2.07 0.37 2.97; Zn 68: -0.31 3.15 -3.15; Zn 59: -0.66 -0.90 3.53; O 123: -0.50 -2.66 2.62; O 121: 1.15 0.13 -5.46; Ga 1: 5.98 -1.47 -1.57; O 129: 5.28 -2.42 -0.13", "atoms": [{"line": "O 1s of atom 125", "is": "a hydroxyl's O", "neighbours_(and_how_many_O_each_metal_has)": "Ga at 1.95 Å (5 O), Zn at 2.07 Å (5 O); H at 0.976 Å", "from_the_defect_Å": 0.98, "in_the_perfect_film": "Ga at 1.81 Å (4 O), Zn at 1.89 Å (5 O), Ga at 1.94 Å (5 O)", "moved_from_there_Å": 0.66, "initial-state_shift_in_r²SCAN_eV": 0.52, "of_which_the_change_from_the_perfect_film_eV": 1.21, "shift_with_the_hole_eV": {"r²SCAN": 1.24, "LAK": 1.38, "HSE06": 1.24}}, {"line": "Ga 2p of atom 28", "is": "the nearest metal to an H on metal", "neighbours": "O at 1.81, 1.83 and 1.88 Å; H at 1.60 Å; nearest metal Zn at 2.89 Å", "from_the_defect_Å": 1.53, "in_the_perfect_film": "O at 1.80, 1.83, 1.84 and 1.84 Å; nearest metal Zn at 2.91 Å", "moved_from_there_Å": 0.39, "initial-state_shift_in_r²SCAN_eV": 0.5, "of_which_the_change_from_the_perfect_film_eV": 0.97, "shift_with_the_hole_eV": {"r²SCAN": 0.31, "LAK": 0.3, "HSE06": 0.31}}], "other_atoms_within_4_Å": {"columns": "the atom (and its neighbours), its distance from the defect in Å, its initial-state shift in r²SCAN, and the change in that from the perfect film, in eV", "rows": ["Zn 66 (3 O and 1 H, was 4 O) 1.77 0.94 0.84", "O 103 (Ga2Zn2, was GaZn2) 1.99 0.54 0.85", "O 148 (GaZn2) 2.13 0.07 0.62", "Ga 19 (5 O, was 4 O) 2.43 0.04 0.39", "Zn 55 (5 O) 2.57 0.26 0.39", "O 82 (Ga2Zn) 2.73 0.01 -0.01", "O 80 (Ga2Zn, was Ga2Zn2) 2.76 0.23 -0.25", "O 115 (Ga3) 2.78 0.25 0.09", "O 77 (GaZn3) 2.83 0.56 0.17", "Zn 52 (4 O) 2.90 0.00 0.20", "O 119 (Ga2Zn2, was Ga2Zn) 2.91 0.22 0.67", "Ga 17 (4 O, was 5 O) 2.96 0.16 0.38", "O 84 (Ga2Zn2) 3.16 0.53 0.67", "O 99 (Ga2Zn, was Ga2) 3.22 0.45 1.29", "Zn 63 (5 O, was 4 O) 3.26 0.16 0.26", "Ga 15 (4 O) 3.28 -0.06 0.26", "O 94 (Ga2Zn2) 3.32 -0.56 -0.36", "O 124 (Ga2Zn) 3.33 -0.52 0.18", "O 126 (GaZn3) 3.34 0.41 0.26", "Ga 35 (4 O) 3.36 0.00 -0.12", "O 154 (Ga2Zn2) 3.38 0.27 0.21", "Zn 43 (4 O) 3.44 0.10 0.11", "Ga 12 (4 O) 3.46 0.23 0.52", "O 141 (Ga3) 3.46 0.55 0.15", "Ga 13 (5 O) 3.49 0.18 0.11", "O 108 (Ga2Zn2) 3.57 0.41 0.05", "O 139 (Ga2Zn) 3.64 0.25 -0.03", "Zn 68 (4 O) 3.66 0.76 0.37", "Zn 59 (4 O) 3.70 0.35 -0.09", "O 123 (Ga2Zn) 3.77 0.21 -0.07", "O 121 (Ga3Zn, was Ga2Zn2) 3.92 -0.40 0.34", "Ga 1 (5 O) 3.97 0.15 0.06", "O 129 (Ga2Zn2) 3.98 -0.36 0.00"]}, "initial-state_shifts_in_r²SCAN_of_the_cell's_88_O_other_than_a_hydroxyl's": {"mean_change_from_the_perfect_film_of_the_19_within_4_Å_eV": 0.25, "greatest_eV": {"here": 1.14, "at_the_same_sites_in_the_perfect_film": 1.09}, "number_over_+0.8_eV": {"here": 2, "at_the_same_sites_in_the_perfect_film": 2}}, "rough_addition_to_the_shifts_beside_the_defect_if_it_were_alone,_with_no_background_or_free_carriers,_as_a_point_charge_in_the_film's_calculated_static_permittivity_eV": 0.49, "mean_seconds_for_one_hole_on_16_vCPUs,_with_the_last_two_starting_from_r²SCAN's_orbitals": {"the start in PBEsol": 290, "r²SCAN": 386, "LAK": 396, "HSE06": 3022}, "run_times": ["r²SCAN ground state, with core levels and field gradients, in VASP, 2 runs (162 to 163 atoms): 551 to 660 s each on 16 vCPUs (AMD EPYC, Intel Xeon).", "single points with a core hole in r²SCAN, then LAK, then HSE06, in VASP, 2 runs (163 atoms): 3,878 to 4,314 s each on 16 vCPUs (AMD EPYC).", "LAK ground state, with core levels and field gradients, in VASP (163 atoms): 791 s on 16 vCPUs (AMD EPYC).", "HSE06 ground state, with core levels and field gradients, in VASP (163 atoms): 3,034 s on 16 vCPUs (AMD EPYC)."]}